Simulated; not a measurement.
{"property": "how strain changes a hop's barrier", "host": "monoclinic HfO2", "formula": "HfO2", "defect": "an interstitial Co", "symbol": "Co_i", "method": "Plane-wave PAW DFT, in a supercell of 144 sites with one k-point away from Γ, Gaussian smearing of 0.01 eV and no symmetry, at 0 K and without vibrations, dispersion or spin–orbit coupling. The starts are the lowest form and the highest saddle of the lowest path for long-range travel that a search with elastic bands had found in r²SCAN, without strain and with an older build. r²SCAN relaxed the atoms to 0.005 eV/Å without strain, and to 0.01 at each strain of the series. The saddle, to twice those forces, came from a minimum-mode search that tested its curvature and order once but not its ends, and was mostly followed by relaxations across that mode and our own Newton steps along it. HSE06 and PBEsol each moved the atoms again, without strain. Each method has its own lattice and elastic constants, and its cutoff's middle is 570 eV in r²SCAN, 510 eV in HSE06 and 510 eV in PBEsol. Each relaxed cell was searched for lower electronic states, with an open shell's net spin held. A strained one starts from the unstrained structure and magnetic order, so another form may come lower under strain. Dipoles come from the stress less the perfect supercell's, averaged over the defect's own symmetry. Charged formation energies have Kumagai and Oba's correction, with r²SCAN's static permittivity and its slope in the strain. Their dipoles take the band edge's own slope, in place of the program's estimated offset. A barrier is a plain difference of energies.", "known_error": "This kind missed its check against measurements. The main methods missed five measured migration volumes, all small, by 93% of their mean size on average. Only one was in a host with a gap, germanium, where r²SCAN has the right sign but over twice the size. No saddle's anisotropy was checked. A migration volume can depend on the supercell's size, mostly in oxides and Ge. In r²SCAN a larger supercell changed 13 of 77 migration volumes by over 10% and 0.5 Å³, with a median of 19% among those. Ten of them were among the 32 in oxides, and two among the five in Ge.", "definitions": "Strain and stress are positive in tension. The conventional cell's a lies along x and its b in the plane of x and y, and tensors are listed as xx, yy, zz, yz, xz and xy. The elastic dipole is minus the formation energy's slope in the strain, with the atoms' chemical potentials fixed. The relaxation volume is that energy's slope in the pressure, where 1 Å³ is 6.24 meV/GPa. It's the crystal's change of volume at a fixed number of sites. An atom's listed neighbours are only its nearest, and may leave out bonds that are over about a tenth longer. A charged defect's values depend on where its electrons go, and have the Fermi level tied to the valence band's top unless they name the conduction band. Where a strain splits either edge, dipoles and slopes take its mean. The barrier is the saddle's energy over the lowest form's, which needn't lie beside it, and leaves out the defect's formation. The migration dipole is the saddle's less the mean over the lowest form's orientations, and a positive migration volume means that pressure raises the barrier. Under biaxial strain the crystal is a film on the named plane with a free face, and under uniaxial stress a bar along the named direction with free sides, both by linear elasticity.", "notes": ["By the search, a change of spin on the way could lower the barrier.", "Another saddle on the path lay within 0.15 eV of this one, and could become the highest under strain.", "This charge needn't be the stable one at a given Fermi level.", "Without strain, one such path runs only along one line, or any equivalent one, and the search found none as low that spreads further.", "All the methods share a supercell and k-point that needn't have the host's symmetry. Where an unpaired electron has nearly equal orbitals to choose from, that can pick one or turn the dipole.", "At some strains the program doubted the state or energy of the saddle (changed_orbitals)."], "host_crystal": {"space_group": "P2_1/c", "a_b_c_Å": {"r²SCAN": [5.113, 5.182, 5.295], "HSE06": [5.127, 5.174, 5.302], "PBEsol": [5.096, 5.177, 5.271]}, "β_in_r²SCAN_degrees": 99.5, "volume_per_atom_Å3": {"r²SCAN": 11.53, "HSE06": 11.56, "PBEsol": 11.43}, "bulk_modulus_GPa": {"r²SCAN": 195, "HSE06": 209, "PBEsol": 185}, "elastic_constants_in_r²SCAN_GPa": {"C11": 346, "C12": 180, "C13": 97, "C15": 48, "C22": 431, "C23": 173, "C25": -9, "C33": 280, "C35": 8, "C44": 96, "C46": -11, "C55": 100, "C66": 142}, "band_gap_eV": {"r²SCAN": 4.59, "HSE06": 5.72, "PBEsol": 3.97}, "gap_under_pressure_meV_per_GPa": {"r²SCAN": 5.4, "HSE06": 0.4, "PBEsol": 9.3}}, "lowest_form": {"charge": 2, "net_spin_μB": 1, "structure_in_r²SCAN": {"point_group_within_0.04_Å": "-1", "in_words": "One Co lies between the sites, with 4 O at 1.88 to 1.89 Å and 2 Hf at 2.52 Å. The largest moments, in μB, are 0.98 on Co.", "nearest_atoms_Å": ["Co 0.00 0.00 0.00", "O -0.47 -1.63 0.80", "O 0.47 1.63 -0.80", "O -0.02 -0.81 -1.71", "O 0.02 0.81 1.71", "Hf 1.88 0.23 -1.66", "Hf -1.88 -0.23 1.66"]}, "Bader_charges_and_volumes_in_r²SCAN": "Co +1.08 e and 8.8 Å³; the perfect host's Hf +2.73 e and 9.8 Å³; the perfect host's O -1.36 e and 12.4 Å³", "elastic_dipole_eV": {"r²SCAN": [4.6, 9.9, 6.1, -0.7, -3.9, 2.8], "HSE06": [4.8, 10.0, 7.2, -0.9, -4.3, 3.2], "PBEsol": [3.7, 8.9, 4.8, -0.8, -3.4, 2.4]}, "relaxation_volume_Å3": {"r²SCAN": 5.4, "HSE06": 5.7, "PBEsol": 4.8}, "relaxation_volume_with_the_Fermi_level_at_the_conduction_band_Å3": {"r²SCAN": 7.2, "HSE06": 5.8, "PBEsol": 7.8}}, "saddle": {"charge": 2, "net_spin_μB": 1, "structure_in_r²SCAN": {"point_group_within_0.04_Å": "1", "in_words": "One Co lies between the sites, with 5 O at 1.84 to 2.04 Å and 1 Hf at 2.47 Å. One Hf lies between the sites, with 4 O at 1.91 to 2.17 Å, 1 Co at 2.47 Å and 2 O at 2.49 to 2.55 Å. A site of Hf, which in the perfect crystal has 7 neighbours at a mean 2.15 Å, is empty, with 1 O at 1.93 Å and 6 O at 2.14 to 2.43 Å from its middle. The host's other largest moves are O by 0.54 Å and O by 0.44 Å. The largest moments, in μB, are 0.88 on Co.", "nearest_atoms_Å": ["Hf -1.08 -0.14 0.38", "Co 1.33 0.00 -0.09", "O 1.60 1.33 -1.32", "O 0.90 1.17 1.30", "O -2.01 -1.30 -0.82", "O -1.02 0.78 -1.94", "O -1.50 1.76 0.49", "O 0.49 -1.29 1.11", "O 0.98 -1.40 -1.49", "O 3.11 -0.90 -0.51", "O -2.16 -1.46 1.72"]}, "Bader_charges_and_volumes_in_r²SCAN": "Co +1.08 e and 8.6 Å³; Hf +2.56 e and 10.6 Å³", "elastic_dipole_eV": {"r²SCAN": [14.3, 17.5, 15.9, 3.9, 3.4, -0.7], "HSE06": [14.4, 17.8, 16.8, 3.8, 3.0, -1.1], "PBEsol": [12.7, 16.7, 12.2, 3.9, 4.0, -0.5]}, "relaxation_volume_Å3": {"r²SCAN": 12.0, "HSE06": 11.8, "PBEsol": 10.0}, "relaxation_volume_with_the_Fermi_level_at_the_conduction_band_Å3": {"r²SCAN": 13.7, "HSE06": 12.0, "PBEsol": 13.0}}, "hop": {"largest_moves_between_its_ends": "Hf by (0.8, 0.3, -1.3) Å and Co by (1.2, 0.1, 0.8) Å", "barrier_eV": {"r²SCAN": 3.36, "HSE06": 3.47, "PBEsol": 3.13}, "migration_dipole_eV": {"r²SCAN": [9.7, 7.5, 9.8, 3.9, 7.3, -0.7], "HSE06": [9.5, 7.7, 9.6, 3.8, 7.2, -1.1], "PBEsol": [8.9, 7.8, 7.4, 3.9, 7.4, -0.5]}, "migration_volume_Å3": {"r²SCAN": 6.5, "HSE06": 6.2, "PBEsol": 5.2}, "slopes_of_the_barrier": {"meV_per_%_of_biaxial_strain": {"(0 0 1)": {"r²SCAN": -55, "HSE06": -59, "PBEsol": -77}}, "meV_per_%_of_strain_under_uniaxial_stress": {"[1 0 0]": {"r²SCAN": -21, "HSE06": -18, "PBEsol": -14}}}, "classical_rates_with_an_assumed_prefactor_of_1e13_per_s": {"at_400_°C": {"log10_of_hops_per_s": {"r²SCAN": -12.1, "HSE06": -13.0, "PBEsol": -10.5}, "factor_at_1_GPa_of_pressure": {"r²SCAN": 0.5, "HSE06": 0.52, "PBEsol": 0.57}, "range_of_the_methods_in_decades": 2.6}, "at_1000_°C": {"log10_of_hops_per_s": {"r²SCAN": -0.3, "HSE06": -0.8, "PBEsol": 0.6}, "factor_at_1_GPa_of_pressure": {"r²SCAN": 0.69, "HSE06": 0.7, "PBEsol": 0.74}, "range_of_the_methods_in_decades": 1.4}}}, "agreement_of_the_methods": "Each of the defect's volumes and slopes has 3 methods. Of the 7 that aren't close to zero, they agree on every sign, and their range is a median 19% of the largest size.", "series_in_r²SCAN": {"hydrostatic_pressure": {"volume_change_%": [-1.5, 0.0, 1.5], "pressure_GPa": [2.81, 0.0, -3.03], "lowest_form": {"mean_distance_from_Co_to_its_4_nearest_O_Å": [1.881, 1.884, 1.886]}, "saddle": {"mean_distance_from_Co_to_its_5_nearest_O_Å": [1.93, 1.941, 1.952]}, "barrier_eV": [3.488, 3.359, 3.245]}, "biaxial_strain_on_(0 0 1)": {"strain_%": [-2.0, -1.0, 0.0, 1.0, 2.0], "stress_GPa": [-8.93, -4.41, 0.0, 4.25, 8.31], "volume_change_per_unit_strain": 1.05, "lowest_form": {"mean_distance_from_Co_to_its_4_nearest_O_Å": [1.887, 1.886, 1.884, 1.882, 1.88]}, "saddle": {"mean_distance_from_Co_to_its_5_nearest_O_Å": [1.942, 1.941, 1.941, 1.941, 1.943]}, "barrier_eV": [3.471, 3.415, 3.359, 3.305, 3.249]}, "uniaxial_stress_along_[1 0 0]": {"strain_%": [-1.0, 0.0, 1.0], "stress_GPa": [-2.36, 0.0, 2.48], "volume_change_per_unit_strain": 0.52, "lowest_form": {"mean_distance_from_Co_to_its_4_nearest_O_Å": [1.887, 1.884, 1.881]}, "saddle": {"mean_distance_from_Co_to_its_5_nearest_O_Å": [1.94, 1.941, 1.944]}, "barrier_eV": [3.385, 3.359, 3.342]}}, "run_times": ["r²SCAN relaxation and search for lower states of the perfect supercell, in the DFT code (144 atoms): 178 s on 16 vCPUs (AMD EPYC).", "r²SCAN relaxation and search for lower states, in the DFT code (145 atoms): 263 s on 16 vCPUs (AMD EPYC).", "r²SCAN relaxations and searches for lower states under strain of the perfect supercell, in the DFT code, 3 runs (144 atoms): 237 to 475 s each on 16 vCPUs (AMD EPYC).", "r²SCAN relaxations and searches for lower states under strain, in the DFT code (145 atoms): 9,006 s on 16 vCPUs (Intel Xeon).", "r²SCAN saddle search and search for lower states, in the DFT code (145 atoms): 1,733 s on 16 vCPUs (AMD EPYC).", "r²SCAN saddle searches and searches for lower states under strain, in the DFT code (145 atoms): 11,711 s on 16 vCPUs (Intel Xeon).", "HSE06 relaxation and search for lower states of the perfect supercell, in the DFT code (144 atoms): 42 s on one H200.", "HSE06 relaxation and search for lower states, in the DFT code (145 atoms): 3,928 s on 16 vCPUs (AMD EPYC 9755).", "HSE06 saddle search and search for lower states, in the DFT code (145 atoms): 9,569 s on 16 vCPUs (Intel Xeon).", "PBEsol relaxation and search for lower states of the perfect supercell, in the DFT code (144 atoms): 105 s on 8 vCPUs (AMD EPYC).", "PBEsol relaxation and search for lower states, in the DFT code (145 atoms): 455 s on 8 vCPUs (AMD EPYC).", "PBEsol saddle search and search for lower states, in the DFT code (145 atoms): 475 s on 8 vCPUs (AMD EPYC)."]}